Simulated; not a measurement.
{"formula": "CaMnIrGe2", "space_group": "I-4m2", "property": "surface energy and work function", "of": {"face": "(0 0 1)", "terminations": ["Ca, with Ge at 1.30 Å beneath it as cut", "Ge, with MnIr at 1.45 Å beneath it as cut"]}, "method": {"name": "r²SCAN on a slab", "program": "dft", "known_error": "In our r²SCAN tests on four faces of Fe and Ni, work functions were 0.25 to 1.0 eV too low, and Fe's mean surface energy matched measurement; other magnets' are untested."}, "notes": ["The slab was started in the crystal's magnetic order, and no other was tried at the face.", "The surface stress is rough: in our test on one face of a metal, it went from 0.8 to 1.9 N/m with the mesh and the thickness.", "The moments are sizes, for each element's outermost atoms, however deep those lie. Each is within a sphere whose radius is about 0.4 of its atom's shortest bond, so a change in that bond at the face changes the value by that alone.", "The cut breaks 24.4 Ca–Ge (3.13 to 3.14 Å), 12.2 Ca–Ir (3.38 to 3.39 Å), 12.2 Ca–Mn (3.41 Å) and 6.1 Ge–Ge (2.58 Å) bonds per nm², for the two new faces together.", "The slab's two sides differ, so its energy and stress are their means, and any pair of numbers is in the order of the terminations.", "The slab is bare and stoichiometric. A learned potential (PET-OMat) chose its cut and starting positions, from which r²SCAN relaxed it, with its middle held. A reconstruction may have been missed, and no other thickness was tried.", "The values leave out spin–orbit coupling.", "The remaining notes are on the crystal's structure and ground state.", "A non-collinear magnetic order, of which none was calculated, may be lower.", "r²SCAN can give a metal moments that are too large, or that the real one lacks, and can choose the wrong order."], "caution": "The crystal's structure or ground state is in some doubt; see the notes after the results.", "structure": {"cell": {"a": 4.05, "c": 10.919}, "sites": [["Ca", "2a", 0, 0, 0], ["Mn", "2c", 0, 0.5, 0.25], ["Ir", "2d", 0, 0.5, 0.75], ["Ge", "4e", 0, 0, 0.3821]], "relaxed_in": "r²SCAN", "starting_structure": "a calculated one from the Alexandria database", "slab": {"atoms": 20, "thickness_A": 10.9, "surface_cell": {"a": 4.05, "b": 8.09, "gamma": 90.0}}}, "values": {"mean_surface_energy_J_per_m2": 1.19, "work_function_eV": [2.48, 4.65], "mean_tensile_surface_stress_averaged_over_directions_N_per_m": 0.7, "outer_atoms_move_out_from_slab_middle_A": [{"Ca": -0.3}, {"Ge": -0.04}], "moment_within_spheres_of_topmost_atoms_μB": [{"Mn": 3.48}, {"Mn": 3.52}], "their_moment_within_spheres_in_the_crystal_μB": [{"Mn": 3.44}, {"Mn": 3.44}]}, "ground_state": {"method": "r²SCAN", "program": "dft", "energy_above_hull_meV_per_atom": 3, "magnetic_order": "antiferromagnetic"}, "notes_on_the_results": {"notes": ["Another cut of this face gives 1.17 J/m².", "The remaining notes are on the crystal's structure and ground state.", "In its magnetic order, a distortion shifts atoms by up to 0.02 Å, which is averaged out in the structure that is given."]}, "run_times": {"this_property": ["The learned potential PET-OMat, first guess at the structure, which DFT may not use (10 atoms): 7 s on 4 vCPUs (AMD EPYC).", "The learned potential PET-OMat, screening and relaxations of candidate slabs, 4 runs: from 45 s (at most 96 atoms, 1 face) to 1.7 min (at most 96 atoms, 12 faces) on 16 vCPUs, summing to 4.8 min.", "r²SCAN relaxation in a fixed cell, 6 runs (spin-polarised, cell with vacuum): from 57 s (20 atoms, 45 k-points, 4 steps) to 9.4 min (40 atoms, 30 k-points, 5 steps) on 16 vCPUs, summing to 23 min.", "r²SCAN single point, 12 runs (spin-polarised): from 94 s (10 atoms, 1,176 k-points) to 6.4 min (20 atoms, 567 k-points) on 16 vCPUs, summing to 39 min.", "Together these used 18 vCPU-hours.", "These runs were for 6 cuts of its faces together."]}}